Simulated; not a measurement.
{"formula": "NaAl11O17", "space_group": "P6_3/mmc", "property": "the elastic constants, and the bulk, shear and Young's moduli", "method": {"name": "small strains, starting from the crystal as relaxed in rVV10", "program": "VASP 6.6.1", "run_in": "rVV10", "as_run": ["VASP strained the relaxed crystal, in rVV10."], "in_general": "The cell is strained slightly along each independent direction, its atoms are relaxed, and the elastic constants are read from the stresses, in the ground state's own method and magnetic order. The moduli are Hill's means for a dense polycrystal at 0 K. They say how a perfect crystal gives at first, and nothing of when it yields or breaks. Our DFT code, VASP or ABINIT gives the forces and stresses, and our own scripts fit the constants to them. Outside our DFT code they also relax the atoms, and they correct VASP's stress for its cutoff.", "caveats": ["Real β-alumina has extra Na and O, disordered in its conducting planes. This is the ideal NaAl₁₁O₁₇."]}, "notes": ["VASP strained the relaxed crystal, in rVV10."], "structure": {"cell": {"a": 5.667, "c": 22.811}, "sites": [["Na", "2c", "1/3", "2/3", 0.25], ["Al", "2a", 0, 0, 0], ["Al", "4f", "1/3", "2/3", 0.5245], ["Al", "4f", "1/3", "2/3", 0.6756], ["Al", "12k", 0.1676, 0.3352, 0.1073], ["O", "2d", "1/3", "2/3", 0.75], ["O", "4e", 0, 0, 0.1417], ["O", "4f", "1/3", "2/3", 0.0558], ["O", "12k", 0.1574, 0.3148, 0.5499], ["O", "12k", 0.4966, 0.9932, 0.1465]], "relaxed_in": "rVV10", "starting_structure": "a calculated one from the Materials Project"}, "values": {"bulk_modulus_in_GPa": 150, "shear_modulus_in_GPa": 66, "Young's_modulus_in_GPa": 172}, "notes_on_the_results": {"notes": ["Elastic constants in GPa (atoms relaxed under strains of about 1%, x along a and y in the plane of a and b): C₁₁ = 311, C₁₂ = 125, C₁₃ = 62.7, C₃₃ = 249, C₄₄ = 35.4.", "A polycrystal, by Hill's mean: bulk modulus 150 GPa, shear modulus 65.8 GPa, Young's modulus 172 GPa, Poisson's ratio 0.31."]}, "run_times": {"this_calculation": ["The learned potential PET-OMat, finite-difference Hessian to precondition DFT's relaxation, 5 runs (58 atoms): 9 to 34 s each on 4 vCPUs (AMD EPYC), summing to 1.9 min.", "VASP, rVV10 relaxation in a fixed cell for the elastic constants, 5 runs (58 atoms, 50 k-points): from 5.7 min (1 step) to 37 min (7 steps) on 32 vCPUs, summing to 75 min.", "Together these used 40 vCPU-hours."]}}